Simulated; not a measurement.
{"material": "amorphous SiO₂/largely crystalline HfO₂ with an oxide layer of 75% Dy and 25% Sm", "family": "dipole layers between amorphous silica and largely crystalline hafnia", "design": {"dopant": "Dy", "codopant": "Sm", "share": 25}, "added_cations_1e14_per_cm2": {"Dy": 5.44, "Sm": 1.81}, "method": "Learned potentials made this structure. NEP89 quenched the two films, and PET-MAD relaxed them, and then, with every mass set to 25 u, melted the middle of the stack at 5000 K, held it at 3200 K for 4.5 ps, cooled it to 1400 K in 9 ps and then to 100 K, and relaxed it. r²SCAN in our DFT code at 500 eV (PAW, Γ point, dipole correction) then relaxed it for up to 12 steps, towards 0.12 eV/Å. Atoms tagged 0 stayed where the potentials put them, and those tagged 2 moved as one body. The undoped stacks' and crystalline oxides' values were calculated beforehand in our DFT code, with the same PAW files. A threshold shift is the vacuum step of a blank, which is the same stack with a layer of HfO₂, less this stack's. The learned potential is poor for open 4f shells, so it melted Y in place of Dy, and only the DFT relaxation tells the two apart. There Dy is trivalent, with its 4f electrons held in the core, so their levels are left out of the gap. The learned potential is poor for open 4f shells, so it melted Y in place of Sm, and only the DFT relaxation tells the two apart. There Sm is trivalent, with its 4f electrons held in the core, so their levels are left out of the gap.", "check_against_measurements": "This method missed its check: for six elements, differences between mean shifts were 0.32 V off, where 0.25 was allowed and predicting no change gives 0.44. That supports a large change's direction, and not its size. The other quantities are unchecked. Measured with Dy alone, in other stacks: about −0.25 V from a 1 nm cap, of which an unknown share reached the interface (Van Elshocht et al., Journal of Vacuum Science and Technology B 27, 209, 2009). No measured shift was compared for Sm.", "limits": "There is no silicon channel, gate metal or fixed charge, and the layer was put at the interface by hand. The potentials have no explicit long-range electrostatics. PET-MAD's energies favour large dipoles more than r²SCAN's do, so it probably exaggerates differences between layers. The slab's free faces can set its gap. The melt's height is fixed by an assumed volume for each oxide, which the added thickness mostly repeats.", "note": "This is one small glass. Its step scatters from glass to glass by 0.6 to 1.2 V, depending on the layer, so only the mean of many is a prediction. A state's shares are as our DFT code divides it among the atoms, and another division would give other shares.", "caution": "Some of these results are doubtful; see the notes after them.", "zero_of_the_shifts": "The blank only adds HfO₂ to HfO₂, which should shift nothing, yet its vacuum step lies 0.26 ± 0.05 V from that of the stack with no layer, for an unknown cause. So the zero of these shifts is unsure by about that much, and those from the blank were mostly more negative than the measured ones.", "threshold_shift_of_all_cells_V": {"mean": -0.396, "standard_error": 0.062, "cells": 128, "mean_from_the_stack_with_no_layer": -0.131}, "r2SCAN": {"vacuum_step_hafnia_less_silica_eV": -0.607, "slab_gap_eV": 4.422, "highest_filled_state_shares": {"O": 0.95, "Si": 0.0, "Hf": 0.05, "Sm": 0.0, "Dy": 0.0}, "lowest_empty_state_shares": {"O": 0.57, "Si": 0.07, "Hf": 0.15, "Sm": 0.01, "Dy": 0.21}, "threshold_shift_V": -0.918, "largest_force_left_eV_per_angstrom": 0.082, "dopants": {"Dy": {"effective_coordination_number": 5.01, "oxygen_bond_angstrom": 2.241, "share_of_its_oxygens_on_Si": 0.48, "share_of_its_oxygens_on_Hf": 0.64}, "Sm": {"effective_coordination_number": 5.59, "oxygen_bond_angstrom": 2.338, "share_of_its_oxygens_on_Si": 0.17, "share_of_its_oxygens_on_Hf": 0.83}}, "Si_O_Si_bridges": 41, "oxygens_on_one_Si": 14, "O_O_bonds": 0}, "structure_from_the_learned_potentials": {"cell_angstrom": [10.5, 10.5, 29.0], "elements": "O Si Si O O O Si O O O O Si O Si Si O Si Si O O O Si Si O O O O O O O O O Si O O O Si Si O O O Si O O O O Si O Si O Si O O O O Si O O Si Si O O Si Si O O Si O Si O O O Hf O O Hf O O Hf O O O Hf Hf Hf O O Hf O O Hf O O Hf O O O Hf O O O O O O Hf Hf O O O O O O O O O O O Hf Hf O O O O O O Hf Hf O O Hf O O Hf Hf Hf O O O O Hf O Hf Hf Hf O O O Sm O O O Sm O Dy O O Dy Dy O Dy O Dy O Dy", "tags": "11011110011110101111101110110111100101000000001100000110011111001001000012212211222112212211122211111112211121121222122111212212221122222111122111111111111111111111", "positions_angstrom": [[1.694, 2.899, 9.586], [1.872, 8.259, 9.359], [0.545, 3.571, 8.725], [8.775, 5.97, 14.526], [10.032, 4.287, 9.791], [0.082, 1.839, 15.57], [4.242, 4.027, 12.691], [4.433, 6.752, 5.138], [5.133, 9.379, 5.634], [8.94, 9.258, 10.461], [4.903, 5.562, 9.423], [8.638, 4.883, 10.316], [9.801, 1.632, 12.913], [8.955, 9.348, 6.775], [3.964, 1.078, 13.989], [5.259, 4.156, 5.194], [2.671, 5.467, 14.892], [10.148, 8.673, 11.36], [0.424, 9.914, 12.059], [4.899, 0.208, 10.408], [8.584, 4.96, 11.925], [8.358, 6.497, 8.028], [3.886, 9.776, 11.283], [4.347, 2.646, 13.601], [3.531, 3.541, 11.318], [4.256, 7.725, 7.576], [8.642, 6.415, 9.65], [1.083, 4.281, 11.909], [6.817, 6.023, 7.952], [3.27, 5.133, 13.424], [9.638, 7.735, 12.576], [5.2, 0.639, 15.016], [5.976, 10.205, 9.292], [9.848, 2.943, 7.751], [9.446, 10.3, 7.989], [3.703, 0.148, 12.673], [4.066, 5.213, 5.572], [1.964, 3.179, 11.179], [5.896, 3.523, 7.604], [5.955, 1.586, 5.679], [10.474, 4.151, 5.461], [6.244, 3.152, 6.058], [1.408, 8.662, 7.812], [2.59, 8.597, 5.571], [10.284, 9.016, 5.849], [8.441, 7.936, 7.349], [9.417, 1.547, 14.478], [9.914, 1.128, 10.301], [6.064, 0.06, 6.292], [7.864, 3.404, 5.872], [1.165, 8.214, 6.279], [2.559, 4.74, 5.124], [1.379, 4.453, 7.628], [7.377, 0.574, 9.47], [1.625, 1.706, 11.787], [1.242, 4.994, 6.076], [0.971, 6.608, 6.107], [2.629, 6.8, 9.27], [0.197, 0.984, 11.743], [8.91, 0.097, 9.51], [6.248, 8.646, 9.623], [7.224, 4.226, 9.779], [9.262, 3.897, 6.536], [3.867, 6.323, 8.365], [2.67, 9.431, 10.17], [5.434, 0.229, 7.792], [4.122, 8.143, 5.977], [0.629, 7.865, 10.354], [6.134, 4.733, 8.666], [9.126, 5.378, 7.178], [7.634, 10.082, 6.135], [3.843, 5.244, 7.171], [4.907, 4.191, 16.834], [5.552, 7.711, 22.059], [5.551, 10.434, 21.865], [3.448, 7.863, 17.848], [9.052, 7.71, 22.057], [7.304, 5.224, 23.82], [8.507, 7.931, 14.47], [0.238, 0.974, 20.159], [9.054, 10.434, 21.866], [0.301, 2.784, 23.87], [9.052, 3.931, 23.447], [9.183, 5.361, 19.547], [6.828, 2.584, 18.782], [3.801, 5.225, 23.82], [9.05, 2.46, 22.057], [3.835, 0.433, 16.825], [3.801, 8.033, 23.872], [7.302, 2.783, 23.875], [8.885, 0.246, 19.574], [9.288, 9.366, 18.103], [7.265, 8.25, 16.178], [9.053, 9.18, 23.449], [0.303, 8.033, 23.872], [0.303, 10.475, 23.823], [8.873, 0.03, 14.929], [1.898, 5.06, 19.644], [3.05, 4.249, 15.886], [8.38, 1.373, 17.981], [7.39, 6.499, 20.015], [7.106, 1.207, 20.254], [0.229, 4.617, 18.277], [0.301, 5.225, 23.82], [2.053, 3.93, 23.447], [7.652, 8.077, 18.2], [3.627, 6.334, 20.206], [5.753, 0.548, 17.932], [7.302, 10.473, 23.822], [3.473, 9.828, 18.807], [5.37, 4.07, 18.941], [9.054, 5.184, 21.863], [3.873, 2.394, 17.218], [2.053, 10.433, 21.865], [5.553, 5.185, 21.864], [5.553, 2.46, 22.06], [1.765, 0.826, 17.613], [5.553, 3.931, 23.447], [7.302, 6.596, 22.347], [5.04, 6.197, 17.559], [8.944, 6.594, 17.949], [0.371, 6.262, 20.263], [2.053, 2.459, 22.057], [2.366, 6.052, 18.003], [3.802, 2.784, 23.873], [3.802, 1.344, 22.348], [5.464, 5.975, 19.577], [7.303, 8.032, 23.874], [2.051, 5.184, 21.864], [2.052, 9.18, 23.448], [2.114, 3.062, 19.235], [7.412, 9.327, 19.769], [0.301, 6.595, 22.346], [5.553, 9.181, 23.449], [0.301, 1.345, 22.347], [2.052, 7.711, 22.056], [3.802, 10.474, 23.823], [5.418, 8.126, 18.989], [4.052, 1.215, 20.298], [2.191, 1.044, 19.591], [4.352, 8.943, 16.44], [7.301, 1.345, 22.349], [3.802, 6.596, 22.346], [5.421, 10.122, 19.725], [2.756, 0.878, 15.078], [1.582, 8.477, 17.375], [6.736, 7.615, 13.412], [0.465, 6.621, 16.874], [4.391, 8.324, 11.777], [1.036, 5.464, 14.927], [5.74, 5.162, 15.233], [5.334, 7.373, 15.186], [8.11, 2.51, 14.621], [10.46, 5.666, 12.989], [5.644, 4.766, 12.392], [10.202, 8.166, 15.475], [7.096, 0.99, 16.074], [7.272, 4.47, 13.88], [8.168, 3.73, 19.503], [0.235, 10.02, 16.476], [6.535, 3.009, 16.802], [1.567, 2.944, 16.929], [3.199, 6.871, 15.449], [6.055, 7.227, 11.276]]}, "structure_after_r2SCAN": {"cell_angstrom": [10.5, 10.5, 29.0], "elements": "O Si Si O O O Si O O O O Si O Si Si O Si Si O O O Si Si O O O O O O O O O Si O O O Si Si O O O Si O O O O Si O Si O Si O O O O Si O O Si Si O O Si Si O O Si O Si O O O Hf O O Hf O O Hf O O O Hf Hf Hf O O Hf O O Hf O O Hf O O O Hf O O O O O O Hf Hf O O O O O O O O O O O Hf Hf O O O O O O Hf Hf O O Hf O O Hf Hf Hf O O O O Hf O Hf Hf Hf O O O Sm O O O Sm O Dy O O Dy Dy O Dy O Dy O Dy", "tags": "11011110011110101111101110110111100101000000001100000110011111001001000012212211222112212211122211111112211121121222122111212212221122222111122111111111111111111111", "positions_angstrom": [[1.693, 2.81, 9.49], [1.873, 8.213, 9.324], [0.545, 3.571, 8.725], [8.839, 5.925, 14.402], [10.064, 4.335, 9.768], [0.088, 1.699, 15.415], [4.382, 3.927, 12.461], [4.433, 6.752, 5.138], [5.133, 9.379, 5.634], [8.924, 9.276, 10.428], [4.918, 5.577, 9.417], [8.637, 4.843, 10.28], [9.916, 1.631, 12.771], [8.955, 9.348, 6.775], [3.982, 1.021, 13.809], [5.259, 4.156, 5.194], [2.698, 5.302, 14.593], [10.149, 8.652, 11.272], [0.474, 9.864, 11.957], [4.932, 0.149, 10.384], [8.62, 4.854, 11.876], [8.358, 6.497, 8.028], [3.935, 9.66, 11.211], [4.436, 2.544, 13.365], [3.65, 3.448, 11.09], [4.256, 7.725, 7.576], [8.598, 6.402, 9.663], [1.202, 4.185, 11.787], [6.817, 6.023, 7.952], [3.414, 5.058, 13.162], [9.648, 7.666, 12.424], [5.204, 0.503, 14.796], [6.019, 10.227, 9.261], [9.848, 2.943, 7.751], [9.446, 10.3, 7.989], [3.683, -0.005, 12.587], [4.066, 5.213, 5.572], [2.075, 3.086, 11.056], [5.896, 3.523, 7.604], [5.955, 1.586, 5.679], [10.474, 4.151, 5.461], [6.244, 3.152, 6.058], [1.408, 8.662, 7.812], [2.59, 8.597, 5.571], [10.284, 9.016, 5.849], [8.441, 7.936, 7.349], [9.455, 1.441, 14.299], [9.984, 1.12, 10.221], [6.064, 0.06, 6.292], [7.864, 3.404, 5.872], [1.165, 8.214, 6.279], [2.559, 4.74, 5.124], [1.379, 4.453, 7.628], [7.393, 0.631, 9.46], [1.76, 1.608, 11.664], [1.242, 4.994, 6.076], [0.971, 6.608, 6.107], [2.601, 6.743, 9.24], [0.306, 0.939, 11.635], [8.917, 0.121, 9.493], [6.34, 8.669, 9.487], [7.248, 4.187, 9.724], [9.262, 3.897, 6.536], [3.867, 6.323, 8.365], [2.707, 9.344, 10.127], [5.434, 0.229, 7.792], [4.122, 8.143, 5.977], [0.598, 7.827, 10.256], [6.134, 4.733, 8.666], [9.126, 5.378, 7.178], [7.634, 10.082, 6.135], [3.843, 5.244, 7.171], [4.923, 4.117, 16.574], [5.576, 7.661, 21.724], [5.574, 10.384, 21.531], [3.435, 7.748, 17.635], [9.075, 7.66, 21.723], [7.327, 5.174, 23.486], [8.542, 7.893, 14.302], [0.246, 0.912, 19.838], [9.078, 10.384, 21.532], [0.324, 2.734, 23.536], [9.075, 3.882, 23.113], [9.19, 5.269, 19.232], [6.821, 2.498, 18.467], [3.824, 5.175, 23.486], [9.073, 2.41, 21.723], [3.858, 0.345, 16.603], [3.824, 7.983, 23.538], [7.325, 2.733, 23.541], [8.9, 0.162, 19.272], [9.304, 9.259, 17.826], [7.251, 8.254, 15.923], [9.076, 9.131, 23.114], [0.326, 7.983, 23.537], [0.326, 10.425, 23.488], [8.894, -0.089, 14.662], [1.896, 4.953, 19.336], [3.124, 4.1, 15.578], [8.376, 1.269, 17.676], [7.41, 6.435, 19.721], [7.12, 1.135, 19.936], [0.226, 4.483, 18.021], [0.324, 5.175, 23.486], [2.076, 3.881, 23.112], [7.642, 7.991, 17.941], [3.634, 6.314, 19.865], [5.772, 0.432, 17.643], [7.325, 10.424, 23.488], [3.498, 9.712, 18.592], [5.408, 4.004, 18.653], [9.077, 5.134, 21.528], [3.912, 2.301, 17.016], [2.076, 10.384, 21.531], [5.576, 5.135, 21.53], [5.576, 2.41, 21.725], [1.82, 0.707, 17.354], [5.576, 3.881, 23.113], [7.325, 6.546, 22.012], [5.009, 6.118, 17.286], [8.89, 6.473, 17.628], [0.383, 6.201, 19.923], [2.076, 2.409, 21.723], [2.403, 5.879, 17.689], [3.825, 2.734, 23.539], [3.825, 1.294, 22.014], [5.484, 5.903, 19.284], [7.326, 7.983, 23.54], [2.074, 5.135, 21.53], [2.076, 9.131, 23.114], [2.116, 2.962, 18.935], [7.434, 9.252, 19.504], [0.324, 6.545, 22.012], [5.576, 9.131, 23.114], [0.324, 1.295, 22.013], [2.075, 7.661, 21.721], [3.825, 10.425, 23.489], [5.475, 8.044, 18.677], [4.093, 1.166, 19.973], [2.214, 0.95, 19.318], [4.259, 8.843, 16.193], [7.324, 1.295, 22.014], [3.825, 6.546, 22.012], [5.449, 10.031, 19.441], [2.766, 0.928, 14.886], [1.582, 8.358, 17.189], [6.867, 7.607, 13.127], [0.47, 6.467, 16.54], [4.495, 8.213, 11.658], [1.067, 5.174, 14.627], [5.75, 5.127, 14.995], [5.249, 7.364, 14.805], [8.137, 2.379, 14.428], [10.5, 5.607, 12.783], [5.802, 4.628, 12.213], [10.328, 8.13, 15.126], [7.119, 0.838, 15.815], [7.351, 4.373, 13.804], [8.167, 3.64, 19.173], [0.272, 9.913, 16.265], [6.53, 2.907, 16.481], [1.626, 2.825, 16.648], [3.072, 6.751, 15.148], [6.228, 7.208, 11.077]]}, "notes_on_the_results": {"known_limit": "Where our DFT code holds a lanthanide's 4f shell in the core, it uses pslibrary's PAW files with an added f projector. That projector was set by agreement with VASP, so a repeat in VASP isn't wholly independent. "}, "run_times": ["melt and quench of 2 cells with the learned potential PET-MAD, 64 runs (164 atoms): 2,102 to 5,793 s each on 4 vCPUs (AMD EPYC, Intel Xeon).", "r²SCAN relaxation in our DFT code, 128 runs (164 atoms): 162 to 1,256 s each on 16 vCPUs (AMD EPYC, Intel Xeon).", "HSE06 single point in our DFT code, 4 runs (164 atoms): 432 to 1,277 s each on 16 vCPUs (AMD EPYC, Intel Xeon)."]}